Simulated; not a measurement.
{"formula": "K3Cr(OH)6", "space_group": "R-3c", "property": "infrared spectrum", "method": {"name": "r²SCAN+U (U = 1 eV on Cr), from the harmonic vibrations at Γ and the Born charges, with those charges from Berry phases, and with the electronic permittivity in HSE06", "program": "dft", "known_error": "In our tests of r²SCAN on 200 measured infrared and Raman lines of 41 crystals, half of the frequencies were within 1.6% and nine in ten within 7%, soft ones worst, but no intensity was compared with a measurement; none of those tests was on a magnet."}, "notes": ["In our tests HSE06's electronic permittivity was 5% below the measured one in MnO, and 7 to 25% below PBEsol+U's in four oxides.", "By symmetry, the optical modes are 7A1g + 15Eg, seen in Raman spectra alone; 8A2u + 16Eu, seen in infrared spectra alone; and 8A1u + 8A2g, seen in neither.", "Only a few kinds of bond are examined in naming a mode's motion, so it may also stretch others.", "The lines are at their harmonic, transverse frequencies, and a negative one is imaginary. Stability away from Γ wasn't calculated. Intensities are areas, averaged over directions and for a mole of the formula as it's written. A relative one has the largest as 100, and is null where symmetry forbids the line. Brackets give the direction of the field that is absorbed. Only the main shares of the kinetic energy are given.", "Harmonic stretches of bonds to H lie several per cent above the real ones.", "The remaining notes are on the crystal's structure and ground state.", "In our tests on oxides, the gap in r²SCAN with a U missed measured ones by 0.5 eV on average, and was about as often too wide as too narrow.", "r²SCAN+U can choose the wrong magnetic order, or give one to a crystal that really has none."], "caution": "Some of these results are doubtful; see the notes after them.", "values": {"infrared_active_lines": 24, "strongest_line_cm-1": 443, "its_intensity_km_per_mol": 500, "total_intensity_km_per_mol": 4469, "highest_polar_longitudinal_frequency_cm-1": 3789, "lines": [{"frequency_cm-1": -40, "symmetry": "A2u (∥ c)", "relative_intensity": 72, "raman_active": false, "kinetic_energy": "K 53%, O 29%, H 17%"}, {"frequency_cm-1": 45, "symmetry": "A2g", "relative_intensity": null, "raman_active": false, "kinetic_energy": "K 75%, O 17%"}, {"frequency_cm-1": 71, "symmetry": "Eg", "relative_intensity": null, "raman_active": true, "kinetic_energy": "K 90%"}, {"frequency_cm-1": 71, "symmetry": "Eu (⊥ c)", "relative_intensity": 49, "raman_active": false, "kinetic_energy": "K 74%"}, {"frequency_cm-1": 98, "symmetry": "A1g", "relative_intensity": null, "raman_active": true, "kinetic_energy": "K 71%, O 28%"}, {"frequency_cm-1": 106, "symmetry": "Eg", "relative_intensity": null, "raman_active": true, "kinetic_energy": "K 80%, O 19%"}, {"frequency_cm-1": 108, "symmetry": "Eu (⊥ c)", "relative_intensity": 18, "raman_active": false, "kinetic_energy": "O 42%, Cr 35%, K 22%"}, {"frequency_cm-1": 111, "symmetry": "A1u", "relative_intensity": null, "raman_active": false, "kinetic_energy": "Cr 41%, O 34%, K 22%"}, {"frequency_cm-1": 122, "symmetry": "A2g", "relative_intensity": null, "raman_active": false, "kinetic_energy": "K 76%, O 24%"}, {"frequency_cm-1": 131, "symmetry": "Eg", "relative_intensity": null, "raman_active": true, "kinetic_energy": "K 65%, O 33%"}, {"frequency_cm-1": 138, "symmetry": "A1g", "relative_intensity": null, "raman_active": true, "kinetic_energy": "O 71%, K 28%", "motion": "shifts OH groups"}, {"frequency_cm-1": 138, "symmetry": "Eu (⊥ c)", "relative_intensity": 51, "raman_active": false, "kinetic_energy": "K 56%, O 29%"}, {"frequency_cm-1": 141, "symmetry": "A2u (∥ c)", "relative_intensity": 8, "raman_active": false, "kinetic_energy": "K 52%, Cr 25%, O 20%"}, {"frequency_cm-1": 152, "symmetry": "A1u", "relative_intensity": null, "raman_active": false, "kinetic_energy": "K 77%"}, {"frequency_cm-1": 154, "symmetry": "Eg", "relative_intensity": null, "raman_active": true, "kinetic_energy": "O 91%", "motion": "shifts OH groups"}, {"frequency_cm-1": 159, "symmetry": "A2g", "relative_intensity": null, "raman_active": false, "kinetic_energy": "O 61%, K 34%", "motion": "shifts OH groups"}, {"frequency_cm-1": 162, "symmetry": "Eu (⊥ c)", "relative_intensity": 32, "raman_active": false, "kinetic_energy": "K 86%"}, {"frequency_cm-1": 172, "symmetry": "A2u (∥ c)", "relative_intensity": 27, "raman_active": false, "kinetic_energy": "O 59%, K 39%"}, {"frequency_cm-1": 182, "symmetry": "Eg", "relative_intensity": null, "raman_active": true, "kinetic_energy": "O 54%, K 45%"}, {"frequency_cm-1": 203, "symmetry": "A1u", "relative_intensity": null, "raman_active": false, "kinetic_energy": "O 99%", "motion": "shifts OH groups"}, {"frequency_cm-1": 227, "symmetry": "A2u (∥ c)", "relative_intensity": 70, "raman_active": false, "kinetic_energy": "O 54%, H 24%", "motion": "shifts OH groups"}, {"frequency_cm-1": 227, "symmetry": "A2g", "relative_intensity": null, "raman_active": false, "kinetic_energy": "O 75%, H 20%", "motion": "shifts OH groups"}, {"frequency_cm-1": 230, "symmetry": "Eu (⊥ c)", "relative_intensity": 0, "raman_active": false, "kinetic_energy": "O 83%", "motion": "shifts OH groups"}, {"frequency_cm-1": 253, "symmetry": "Eu (⊥ c)", "relative_intensity": 0, "raman_active": false, "kinetic_energy": "O 86%", "motion": "shifts OH groups"}, {"frequency_cm-1": 265, "symmetry": "Eg", "relative_intensity": null, "raman_active": true, "kinetic_energy": "O 86%", "motion": "shifts OH groups"}, {"frequency_cm-1": 294, "symmetry": "Eu (⊥ c)", "relative_intensity": 3, "raman_active": false, "kinetic_energy": "O 78%", "motion": "shifts OH groups"}, {"frequency_cm-1": 304, "symmetry": "Eg", "relative_intensity": null, "raman_active": true, "kinetic_energy": "O 91%", "motion": "shifts OH groups"}, {"frequency_cm-1": 306, "symmetry": "Eu (⊥ c)", "relative_intensity": 22, "raman_active": false, "kinetic_energy": "O 79%", "motion": "shifts OH groups"}, {"frequency_cm-1": 314, "symmetry": "A1g", "relative_intensity": null, "raman_active": true, "kinetic_energy": "O 92%", "motion": "shifts OH groups"}, {"frequency_cm-1": 328, "symmetry": "A1u", "relative_intensity": null, "raman_active": false, "kinetic_energy": "O 78%", "motion": "shifts OH groups"}, {"frequency_cm-1": 391, "symmetry": "Eg", "relative_intensity": null, "raman_active": true, "kinetic_energy": "O 91%", "motion": "shifts OH groups"}, {"frequency_cm-1": 391, "symmetry": "A2u (∥ c)", "relative_intensity": 92, "raman_active": false, "kinetic_energy": "H 50%, O 48%", "motion": "shifts OH groups"}, {"frequency_cm-1": 397, "symmetry": "Eu (⊥ c)", "relative_intensity": 8, "raman_active": false, "kinetic_energy": "H 67%, O 24%", "motion": "turns OH groups"}, {"frequency_cm-1": 407, "symmetry": "Eg", "relative_intensity": null, "raman_active": true, "kinetic_energy": "O 90%", "motion": "shifts OH groups"}, {"frequency_cm-1": 408, "symmetry": "A2g", "relative_intensity": null, "raman_active": false, "kinetic_energy": "H 70%, O 21%", "motion": "turns OH groups"}, {"frequency_cm-1": 438, "symmetry": "A2u (∥ c)", "relative_intensity": 40, "raman_active": false, "kinetic_energy": "O 39%, Cr 32%, H 28%", "motion": "stretches Cr–O"}, {"frequency_cm-1": 443, "symmetry": "Eu (⊥ c)", "relative_intensity": 100, "raman_active": false, "kinetic_energy": "O 47%, Cr 43%", "motion": "stretches Cr–O"}, {"frequency_cm-1": 456, "symmetry": "A1u", "relative_intensity": null, "raman_active": false, "kinetic_energy": "O 60%, Cr 38%", "motion": "shifts OH groups"}, {"frequency_cm-1": 460, "symmetry": "Eu (⊥ c)", "relative_intensity": 82, "raman_active": false, "kinetic_energy": "O 39%, Cr 36%, H 23%", "motion": "stretches Cr–O"}, {"frequency_cm-1": 462, "symmetry": "Eg", "relative_intensity": null, "raman_active": true, "kinetic_energy": "H 83%", "motion": "turns OH groups"}, {"frequency_cm-1": 482, "symmetry": "A1g", "relative_intensity": null, "raman_active": true, "kinetic_energy": "O 94%", "motion": "shifts OH groups"}, {"frequency_cm-1": 489, "symmetry": "A2g", "relative_intensity": null, "raman_active": false, "kinetic_energy": "O 84%", "motion": "shifts OH groups"}, {"frequency_cm-1": 592, "symmetry": "Eu (⊥ c)", "relative_intensity": 78, "raman_active": false, "kinetic_energy": "H 89%", "motion": "turns OH groups"}, {"frequency_cm-1": 620, "symmetry": "Eg", "relative_intensity": null, "raman_active": true, "kinetic_energy": "H 92%", "motion": "turns OH groups"}, {"frequency_cm-1": 655, "symmetry": "Eu (⊥ c)", "relative_intensity": 26, "raman_active": false, "kinetic_energy": "H 90%", "motion": "turns OH groups"}, {"frequency_cm-1": 669, "symmetry": "Eg", "relative_intensity": null, "raman_active": true, "kinetic_energy": "H 92%", "motion": "turns OH groups"}, {"frequency_cm-1": 723, "symmetry": "A1g", "relative_intensity": null, "raman_active": true, "kinetic_energy": "H 99%", "motion": "turns OH groups"}, {"frequency_cm-1": 739, "symmetry": "A2g", "relative_intensity": null, "raman_active": false, "kinetic_energy": "H 87%", "motion": "turns OH groups"}, {"frequency_cm-1": 751, "symmetry": "A1u", "relative_intensity": null, "raman_active": false, "kinetic_energy": "H 98%", "motion": "turns OH groups"}, {"frequency_cm-1": 777, "symmetry": "A2u (∥ c)", "relative_intensity": 10, "raman_active": false, "kinetic_energy": "H 80%", "motion": "turns OH groups"}, {"frequency_cm-1": 805, "symmetry": "Eg", "relative_intensity": null, "raman_active": true, "kinetic_energy": "H 95%", "motion": "turns OH groups"}, {"frequency_cm-1": 824, "symmetry": "Eu (⊥ c)", "relative_intensity": 70, "raman_active": false, "kinetic_energy": "H 92%", "motion": "turns OH groups"}, {"frequency_cm-1": 827, "symmetry": "A1g", "relative_intensity": null, "raman_active": true, "kinetic_energy": "H 92%", "motion": "turns OH groups"}, {"frequency_cm-1": 853, "symmetry": "A1u", "relative_intensity": null, "raman_active": false, "kinetic_energy": "H 87%", "motion": "turns OH groups"}, {"frequency_cm-1": 3783, "symmetry": "Eu (⊥ c)", "relative_intensity": 0, "raman_active": false, "kinetic_energy": "H 94%", "motion": "stretches O–H"}, {"frequency_cm-1": 3784, "symmetry": "Eg", "relative_intensity": null, "raman_active": true, "kinetic_energy": "H 94%", "motion": "stretches O–H"}, {"frequency_cm-1": 3785, "symmetry": "A1g", "relative_intensity": null, "raman_active": true, "kinetic_energy": "H 94%", "motion": "stretches O–H"}, {"frequency_cm-1": 3786, "symmetry": "A1u", "relative_intensity": null, "raman_active": false, "kinetic_energy": "H 94%", "motion": "stretches O–H"}, {"frequency_cm-1": 3787, "symmetry": "A2u (∥ c)", "relative_intensity": 34, "raman_active": false, "kinetic_energy": "H 94%", "motion": "stretches O–H"}, {"frequency_cm-1": 3787, "symmetry": "A2g", "relative_intensity": null, "raman_active": false, "kinetic_energy": "H 94%", "motion": "stretches O–H"}, {"frequency_cm-1": 3787, "symmetry": "Eu (⊥ c)", "relative_intensity": 0, "raman_active": false, "kinetic_energy": "H 94%", "motion": "stretches O–H"}, {"frequency_cm-1": 3789, "symmetry": "Eg", "relative_intensity": null, "raman_active": true, "kinetic_energy": "H 94%", "motion": "stretches O–H"}]}, "structure": {"cell": {"a": 10.644, "c": 11.082}, "sites": [["K", "18e", 0.3777, 0, 0.25], ["Cr", "6b", 0, 0, 0], ["O", "36f", 0.0127, 0.1595, 0.3934], ["H", "36f", 0.0605, 0.1547, 0.3214]], "relaxed_in": "r²SCAN+U (U = 1 eV on Cr)", "starting_structure": "a calculated one from the Materials Project"}, "ground_state": {"method": "r²SCAN+U", "program": "dft", "energy_above_hull_meV_per_atom": 0, "magnetic_order": "antiferromagnetic"}, "notes_on_the_results": {"notes": ["The second strongest line, at 391 cm⁻¹, is 92% as strong as the strongest, so a small error could make them change places.", "The Born charges, as means over directions and each element's atoms, are 1.19 for K, 2.61 for Cr, −1.29 for O and 0.27 for H. A line's dipole needn't follow from the mean Born charges, since their principal values run from −1.91 to −0.82 for O.", "The lowest vibration at Γ, at 40i cm⁻¹, is too near zero to tell whether the crystal would distort."]}, "run_times": {"this_property": ["r²SCAN+U finite-difference Γ-point phonons with their ground state (32 atoms, 32 k-points, spin-polarised): 5.3 min on 16 vCPUs (AMD EPYC).", "r²SCAN+U single point with Berry-phase polarisation, 14 runs (32 atoms, 4×4×4 k-mesh, spin-polarised): 34 s to 2.5 min each on 4 vCPUs, summing to 24 min.", "r²SCAN+U single point with Berry-phase polarisation, 2 runs (32 atoms, 4×4×4 k-mesh, spin-polarised): 19 to 27 s each on 16 vCPUs (AMD EPYC).", "r²SCAN+U single point with Berry-phase polarisation, 2 runs (32 atoms, 4×4×4 k-mesh, spin-polarised): 4 s each on one H100 GPU.", "HSE06 single point (32 atoms, 2×2×2 k-mesh, spin-polarised): 29 s on 16 vCPUs (Intel Xeon Platinum 8259CL).", "HSE06 DFPT permittivity and Born charges with their ground state (32 atoms, 2×2×2 k-mesh, further k-points of its own for the field's response, spin-polarised): 2.0 min on 32 vCPUs (AMD EPYC).", "Together these used 4.4 vCPU-hours and 8 s of an H100."]}}